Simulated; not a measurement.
{"formula": "InGa2Ge2", "space_group": "I4/mmm", "property": "electric field gradients and quadrupole couplings", "method": {"name": "r²SCAN", "program": "dft", "known_error": "In our tests on 74 crystals, 83 quadrupole couplings of various elements lay typically 10% from the measured ones, and within 25% four times in five, though small ones can be far off."}, "notes": ["The gradients are for atoms at rest. Vzz is the tensor's principal value of largest size. A coupling is the size of eQVzz/h, for the isotope's tabulated quadrupole moment Q (Stone, IAEA, INDC(NDS)-0833, 2021).", "Spin–orbit coupling is left out, which can move the gradients at and beside In. In our tests it moved some heavy elements' by next to nothing, and Bi's in Bi₂Se₃ by over half."], "caution": "Some of these results are doubtful; see the notes after them.", "structure": {"cell": {"a": 4.631, "c": 9.96}, "sites": [["In", "2a", 0, 0, 0], ["Ga", "4d", 0, 0.5, 0.25], ["Ge", "4e", 0, 0, 0.3753]], "relaxed_in": "r²SCAN", "starting_structure": "a calculated one from the Alexandria database"}, "values": {"sites": {"In": {"Vzz_1e21_V_per_m2": -3.12, "asymmetry": 0.0, "isotope": "115In", "quadrupole_coupling_size_MHz": 58.2, "highest_NQR_line_MHz": 9.69}, "Ga": {"Vzz_1e21_V_per_m2": -1.07, "asymmetry": 0.0, "Vzz_axis": "along c", "isotope": "69Ga", "quadrupole_coupling_size_MHz": 4.44, "highest_NQR_line_MHz": 2.22}, "Ge": {"Vzz_1e21_V_per_m2": -1.22, "asymmetry": 0.0, "isotope": "73Ge", "quadrupole_coupling_size_MHz": 5.79, "highest_NQR_line_MHz": 0.964}}}, "ground_state": {"method": "r²SCAN", "program": "dft", "energy_above_hull_meV_per_atom": 141, "magnetic_order": "none"}, "notes_on_the_results": {"notes": ["At Ga, a coarser mesh of k-points changes the gradient by 6%.", "By Löwdin's projections, Ga's p orbital along the axis of Vzz holds 0.66 electrons, and the two across it 0.59 each on average. These counts move charge from anions to cations, so they compare only between sites with like neighbours, and to about 0.03 electron. In our tests an imbalance of under 0.2 electron followed the gradient poorly.", "At In and Ge, a coarser mesh of k-points may change the gradient by up to a quarter, or by 0.04 × 10²¹ V/m² where it is small."]}, "run_times": {"this_property": ["r²SCAN single point with electric field gradients, 2 runs (5 atoms): 20 s (2,025 k-points) and 31 s (3,888 k-points) on 4 vCPUs (Intel Xeon).", "r²SCAN single point (5 atoms, 864 k-points): 8 s on 4 vCPUs (AMD EPYC).", "Together these used 3.9 vCPU-minutes."]}}